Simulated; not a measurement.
{"material": "amorphous Y₂O₃ on 4H-SiC", "family": "amorphous insulators on GaN and silicon carbide", "design": {"channel": "4H-SiC", "host": "Y", "guest": null, "share": 0.3, "nitrogen": 0}, "what": "band alignment of amorphous Y₂O₃ on 4H-SiC(0001)", "method": "The line-up is the mean of 4 stacks in r²SCAN, and the insulator's edges are the median of 3 vibrating cells in dielectric-dependent PBE0. All were quenched with the learned potential PET-MAD. The channel's edges are HSE06's, with spin–orbit coupling. The code is our DFT code, but for the channel's lattice and spin–orbit shift and the permittivity, which are VASP's. The interfaces are abrupt, with no interlayer. A stack has a gap if r²SCAN gives it over 0.3 eV at its one k-point. The others are averaged in, and the barriers are unsound if they are the majority. VASP is version 6.6.1, in our patched build r9 for the channel, and its unpatched build for the permittivity. Stacks and cells of the glass are tested by their structures, with limits of our own, and those that fail are left out of the means. A stack fails if no chain of bonds leads through its insulator, if it holds a molecule of N₂, or if it partly crystallised. A cell of the glass fails for either of the last two reasons, and also counts as partly crystallised if neighbouring cations' bond-order vectors q₆ overlap by over 0.5 on average. One with a bond between two anions is also run in r²SCAN on 2×2×2 k-points, and fails unless it has a gap of at least 0.5 eV there. Any that fail several tests are counted under only one. The method's own check against measurements was made without these tests. The optical permittivity is from r²SCAN in VASP.", "check_against_measurements": {"summary": "Barriers for holes were compared with 18 photoemission values from three groups, mostly of simple oxides on GaN. A change of insulator within one group's values was 0.63 eV off, against 1.03 eV for predicting no change, but among the metal oxides alone it was hardly better than predicting no change. Barriers for electrons failed the same check (1.6 eV off, no better than no change), and oxynitrides, the interface's own dipole and the other properties are unchecked.", "properties": {"barrier for holes": {"bar": "missed, with an error in a change of 0.63 eV, where 0.5 was allowed and predicting no change gives 1.03", "least_change_taken_as_resolved": "0.65 eV"}}, "failed": {"barrier for electrons": "an error in a change of 1.63 eV, against a bar of 0.50 and 1.60 for predicting no change"}}, "known_limit": "Against 12 measured cases on GaN and SiC, ten of this method's conduction edges were within about 0.8 eV, as often high as low. MgO's was about 3 eV too low, and that of an oxide of Al and Ti 1.5 eV too high. So a change in the barrier for electrons between insulators was no better than predicting none.", "caveats": ["By our own rule, a cell is partly crystallised if its cations' strongest Bragg peak is over half a perfect crystal's. Glassy ones have 0.15 to 0.4 of it, and some lie between.", "The hybrid's gaps of these glasses can miss those of real films by about 2 eV either way. Silica's is 9.9 eV against a measured 8.9 (Afanas'ev and Stesmans, 2000), and MgO's barriers on GaN are 2.3 eV for holes and 0.1 for electrons, against a measured 1.2 and 2.8 (Supardan and colleagues, 2019)."], "percent_of_stacks_with_a_gap": null, "channel_gap_ev": 3.137, "values": {"electron_barrier_ev": null, "hole_barrier_ev": null, "insulator_gap_ev": 5.549, "density_g_cm3": 4.978, "optical_permittivity": 3.784}, "standard_errors_of_sampling": {"electron_barrier_ev": null, "hole_barrier_ev": null, "insulator_gap_ev": 0.144, "density_g_cm3": 0.019, "optical_permittivity": 0.021}, "tests_of_the_structures": {"stacks": {"calculated": 10, "passed": 4, "partly_crystallised": 6}, "cells_of_the_glass": {"calculated": 6, "passed": 3, "partly_crystallised": 3}}, "definitions": "The barrier for holes is the channel's valence edge less the insulator's, and that for electrons is the insulator's conduction edge less the channel's. By our own rule, the glass's valence edge passes over one filled level for every 20 anions, which in oxides usually puts it 0.2 to 0.7 eV under the highest, and with nitrogen can put it further. Its conduction edge passes over up to as many empty levels that are spread over fewer than ten atoms.", "notes_on_the_results": {"why_null": "Values of percent_of_stacks_with_a_gap, electron_barrier_ev and hole_barrier_ev that aren't known to be sound are left out."}, "run_times": ["r²SCAN and HSE06 on the channel's crystal in our DFT code (8 atoms): 8 s on 16 vCPUs (Intel Xeon).", "melt, quench and vibrations of the glass with PET-MAD, 6 runs (100 atoms): 794 to 1,457 s each on 4 vCPUs (AMD EPYC, Intel Xeon).", "r²SCAN relaxation of the glass in our DFT code, 6 runs (100 atoms): 71 to 793 s each on 16 vCPUs (AMD EPYC, Intel Xeon).", "levels of the glass in our DFT code, once with HSE06 and twice with dielectric-dependent PBE0, 6 runs (100 atoms): 268 to 374 s each on 16 vCPUs (AMD EPYC, Intel Xeon).", "melt and quench of the insulator on the channel with PET-MAD, 10 runs (270 atoms): 804 to 2,612 s each on 16 vCPUs (AMD EPYC, Intel Xeon).", "r²SCAN relaxation of the stack in our DFT code, 10 runs (366 atoms): 204 to 384 s each on 16 vCPUs (AMD EPYC, Intel Xeon)."]}